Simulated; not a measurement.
{"step": "CCCCC* → CCC* + C2*", "face": "NiSi(111)", "about": "Part of a survey of atoms and small clusters of C, B, Si and P, some with N or O, which a precursor or co-reactant might leave in the thermal atomic layer deposition of NiSi on itself. The slab was cut from the crystal at rev-vdW-DF2's lattice (a = 5.156, b = 3.364, c = 5.600 Å), and is 8.2 Å thick, with its lowest 57% of atoms held and Ni and Si outermost. In rev-vdW-DF2 it had the lowest surface energy, by only 1 to 3%, of 39 endings of 9 low-index faces that aren't polar, each in its smallest cell, at chemical potentials midway between those of the film's equilibria with its two neighbouring solids. In rev-vdW-DF2's tests of this slab with Cl, CO and an adatom, a finer k-mesh than the energies' moved an energy of adsorption by up to 0.01 eV (0.8%), a wider cell (where the site was the same) by 0.009 eV (0.7%), and more held layers by 0.03 eV (2.3%), where the percentages are of those energies' mean size.", "method": "Plane-wave PAW DFT in our DFT code. rev-vdW-DF2 made the structures and vibrations, from starts that learned potentials proposed, and r²SCAN+rVV10, optB88-vdW and RPBE are single points on those structures. optB88-vdW is close kin to rev-vdW-DF2, so their agreement shows little, and RPBE has no dispersion, so it binds large fragments too weakly. A star marks what is adsorbed. Each fragment is alone in its cell on a clean face, where a film that grows is crowded and rough. Energies are electronic, with no zero-point energy unless they say so. The slab is Ni42Si48, with its lowest 51 atoms held, in a cell of 1.16 nm² by 22.5 Å, with a dipole correction. Its k-mesh is 2×2 shifted for structures and 3×3 shifted for energies, which are extrapolated from a Gaussian smearing of 0.2 eV. Each energy had a search for lower electronic states. rev-vdW-DF2's also tested for a magnet, and the other methods have spin only where it found one. Wavenumbers are with the slab held still, so by the reduced mass the stretch of a bond to one of its atoms is too low, by up to about half where that atom is much the lighter. Reactants and products are each at their lowest found, and apart, from runs that aren't among those timed here. Atoms count as bonded within 1.22 times the sum of their covalent radii plus 0.1 Å, and hollows of different stacking aren't told apart.", "search": "The learned potential PET-MAD began 18 scans and 40 guesses with the bonds half made, and refined the lowest, which it also tried at 24 other places. Another learned potential climbed from 32 copies of the lowest tops. DFT tried 1 of the lowest paths, and a lower one may exist. Moves between sites and conformers are taken to be faster than the step. One calculator jumped between all these structures, which is the likely cause of any warning on its trajectory's energy.", "known_errors": ["Against 15 barriers of small molecules on Ru, Rh, Ir and NiAl, derived from measurements (three are those of functionals that match molecular beams, one of them RPBE), the mean absolute error was 0.41 eV (46% of the mean size) in rev-vdW-DF2, 0.50 (55%) in r²SCAN+rVV10, 0.35 (39%) in optB88-vdW and 0.16 (18%) in RPBE. On average rev-vdW-DF2 put the 7 from the gas 0.56 eV (77%) too low, the 5 splittings on the surface 0.29 eV (31%) too low and the 3 recombinations 0.28 eV (22%) too high. In rev-vdW-DF2, 29 differences between them of over 0.2 eV (0.87 on average) were 58% off, and 86% had the right sign. So rev-vdW-DF2 missed our pass mark (0.2 eV and 25%, with differences under 50% off and 85% right in sign). RPBE met it. Trends between faces are barely tested. No measured case had a halogen, a precursor or a large ligand, or was on Mo or a silicide.", "No measured case had B, Si, P, a bare cluster or a C–C scission, and the error in an energy of formation grows with each atom.", "A random 162 steps were searched again on PET-MAD alone, about three times as hard and from another seed. In rev-vdW-DF2 its top was over 0.1 eV lower (about 14% of a typical barrier) in 24, and that much higher in 11. Only 10 of the lower ones were converged saddles that lead to the products, and those were at most 0.5 eV lower.", "As a test of the program alone, VASP made r²SCAN+rVV10 single points on the same structures for 1099 steps of smaller fragments without spin. Its barriers differed from our DFT code's by a mean 0.004 eV (0.6% of their mean size), and by at most 0.03."], "outcome": "The top is a saddle that was converged on DFT's forces, with a negative curvature along its mode. DFT relaxations from its two sides gave the structures before and after it. Those could stop at 0.05 eV/Å, so either may be a shelf and no true minimum.", "top_above_the_reactants_eV": {"rev-vdW-DF2": 1.19, "r²SCAN+rVV10": 1.07, "optB88-vdW": 1.32, "RPBE": 1.39, "range": "0.32 eV, 26% of their mean size (0.25 eV without RPBE)"}, "reaction_energy_eV": {"rev-vdW-DF2": -0.57, "r²SCAN+rVV10": -0.77, "optB88-vdW": -0.45, "RPBE": -0.3, "range": "0.47 eV, 90% of their mean size (0.32 eV without RPBE)", "signs": "agree"}, "rates": {"about": "By transition-state theory, at kT/h over the highest in free energy of the top and the two sides, with no tunnelling, diffusion or count of equivalent paths. Where two fragments meet, a constant is per site, and is to be multiplied by both coverages. The adsorbate's atoms vibrate harmonically on a rigid slab, with imaginary modes and those under 50 cm⁻¹ raised to that, which understates the entropy of what is loosely bound.", "°C": [200, 300, 400], "forward": {"rev-vdW-DF2_zero_point_change_to_the_top_eV": -0.07, "rev-vdW-DF2_prefactor_over_the_top_at_300_°C_per_s": "2.1e+13", "log10_rate_constant_per_s": {"rev-vdW-DF2": [1.3, 3.5, 5.0], "r²SCAN+rVV10": [2.6, 4.5, 5.9], "optB88-vdW": [-0.2, 2.3, 4.0], "RPBE": [-0.9, 1.7, 3.5], "range": [3.5, 2.8, 2.4], "range_without_RPBE": [2.8, 2.2, 1.9]}}, "backward": {"rev-vdW-DF2_zero_point_change_to_the_top_eV": -0.05, "rev-vdW-DF2_prefactor_over_the_top_at_300_°C_per_s": "1.9e+13", "log10_rate_constant_per_s": {"rev-vdW-DF2": [-4.9, -1.7, 0.6], "r²SCAN+rVV10": [-5.9, -2.5, -0.1], "optB88-vdW": [-5.1, -1.9, 0.5], "RPBE": [-4.2, -1.1, 1.1], "range": [1.7, 1.4, 1.2], "range_without_RPBE": [1.0, 0.8, 0.7]}}}, "in_rev-vdW-DF2": {"apart": {"CCCCC*": "C to 1 Ni and 2 Si (×3); C to 1 Ni and 1 Si (×2)", "C2*": "C to 1 Ni and 2 Si (×2)", "CCC*": "C to 1 Ni and 2 Si; C to 1 Ni and 1 Si (×2)"}, "along_the_path": {"before": {"eV_against_the_top_on_the_structures_mesh": -1.1, "parting_C3–C4_Å": 1.41, "bonded": "C to 1 Ni and 2 Si; C to 1 Ni and 1 Si (×2); C to 1 Ni; C to 2 Ni and 1 Si"}, "top": {"eV_against_the_top_on_the_structures_mesh": 0.0, "parting_C3–C4_Å": 2.01, "bonded": "C to 1 Ni and 2 Si; C to 1 Ni and 1 Si (×2); C to 2 Ni and 1 Si (×2)"}, "after": {"eV_against_the_top_on_the_structures_mesh": -0.48, "parting_C3–C4_Å": 2.62, "bonded": "C to 1 Ni and 2 Si; C to 1 Ni and 1 Si (×2); C to 2 Ni and 1 Si (×2)"}}, "at_the_top": {"bonds_to_the_slab_Å": {"C1–Si(s)": [1.86, 1.87], "C1–Ni(s)": [2.1], "C2–Si(s)": [1.93], "C2–Ni(s)": [2.21], "C3–Si(s)": [1.83], "C3–Ni(s)": [1.92], "C4–Ni(s)": [2.15, 2.27], "C4–Si(s)": [2.26], "C5–Si(s)": [1.82], "C5–Ni(s)": [2.06, 2.1]}, "own_bonds_Å": {"C1–C2": 1.43, "C2–C3": 1.45, "C4–C5": 1.32}, "bader_charge_e": -4.21, "bader_charges_e": {"C1": -1.45, "C2": -0.64, "C3": -0.82, "C4": -0.27, "C5": -1.03}, "work_function_eV": {"clean": 4.92, "with_it": 4.99}, "d_band_centre_of_the_bonded_atoms_when_clean_eV": -2.04, "largest_move_of_a_slab_atom_Å": 0.54, "wavenumbers_cm-1": "286i 215 294 330 394 400 472 504 507 553 690 830 1057 1189 1533", "structure_Å": "C1 0.00 0.00 0.29; C2 -0.12 -1.40 0.55; C3 -1.42 -2.01 0.33; C4 -3.00 -2.80 1.27; C5 -4.24 -2.50 0.95; Ni(s) 0.62 -0.94 -1.48; Si(s) -1.55 0.43 -0.66; Si(s) 1.63 0.78 -0.15; Si(s) 1.47 -2.42 0.15; Si(s) -1.69 -3.70 -0.33; Ni(s) -3.09 -1.21 -0.18; Ni(s) -3.89 -4.10 -0.38; Si(s) -5.67 -2.15 -0.13"}}, "doubts": ["Some of these results are doubtful; see the notes after them."], "notes_on_the_results": {"doubts": ["CCCCC* moves distant atoms of the slab by up to 0.54 Å, so its energy may include a change of the face itself."]}, "run_times": ["a search for a fragment's poses with the learned potential PET-MAD (95 atoms): 795 s on 16 vCPUs (Intel Xeon).", "a search for a step's saddles with the learned potential PET-MAD (95 atoms): 459 s on 16 vCPUs (AMD EPYC).", "rev-vdW-DF2 search for a saddle and its ends in our DFT code, with the learned potential PET-MAD choosing the steps (95 atoms): 874 s on 16 vCPUs (Intel Xeon).", "rev-vdW-DF2 relaxation of a slab in our DFT code (90 atoms): 40 s on 16 vCPUs (AMD EPYC).", "rev-vdW-DF2 single point on a slab in our DFT code, with a search for lower electronic states, 3 runs (90 to 95 atoms): 17 to 321 s each on 16 vCPUs (AMD EPYC).", "r²SCAN+rVV10 single point on a slab in our DFT code, with a search for lower electronic states, 2 runs (90 to 95 atoms): 106 to 119 s each on 16 vCPUs (AMD EPYC).", "optB88-vdW single point on a slab in our DFT code, with a search for lower electronic states, 2 runs (90 to 95 atoms): 37 to 52 s each on 16 vCPUs (AMD EPYC).", "RPBE single point on a slab in our DFT code, with a search for lower electronic states, 2 runs (90 to 95 atoms): 27 to 39 s each on 16 vCPUs (AMD EPYC).", "searches for saddles and their ends with a learned potential, and not DFT (95 atoms): 14 s on one shared H100.", "rev-vdW-DF2 force constants of an adsorbate by finite differences in our DFT code (95 atoms): 432 s on 16 vCPUs (AMD EPYC)."]}